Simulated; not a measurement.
{"formula": "Ge2TeSe", "space_group": "R-3m", "property": "band gap under pressure", "method": {"name": "r²SCAN, from cells of slightly less and more volume with the shape and atoms relaxed, at 0 K", "program": "dft", "known_error": "In our tests of r²SCAN on nine mostly stiff crystals without moments, the gap's dE/d ln V was on average 1.0 eV from the measured one and its dE/dP 7 meV per GPa, though a soft crystal's error per GPa can be many times that."}, "notes": ["The remaining notes are on the crystal's structure and ground state.", "The ground state's two gaps alone don't show whether spin–orbit coupling has inverted the bands.", "With spin–orbit coupling a gap in r²SCAN is usually too narrow, unless the bands are inverted, so it needn't be nearer the real one than the gap without."], "caution": "Some of these results are doubtful; see the notes after them.", "structure": {"cell": {"a": 4.108, "c": 20.02}, "sites": [["Ge", "6c", 0, 0, 0.2447], ["Te", "3a", 0, 0, 0], ["Se", "3b", 0, 0, 0.5]], "relaxed_in": "r²SCAN", "starting_structure": "a calculated one from the Materials Project"}, "values": {"gap_slope_with_pressure_meV_per_GPa": -78.0, "gap_slope_with_log_volume_eV": 4.46, "least_direct_gap_slope_with_log_volume_eV": 4.37, "hydrostatic_bulk_modulus_GPa": 57.2}, "measured": ["Measured on Ge2TeSe (alloy, R3m): bulk modulus 43 GPa (synchrotron powder XRD in a diamond anvil cell)."], "ground_state": {"method": "r²SCAN", "program": "dft", "energy_above_hull_meV_per_atom": 97, "band_gap_eV": 0.28, "band_gap_with_spin_orbit_eV": 0.15, "magnetic_order": "none"}, "notes_on_the_results": {"notes": ["With 1% less and more volume (steps of 0.01 in ln V), and the shape and atoms relaxed, the pressure changes by +0.58 and −0.56 GPa, which is a bulk modulus of 57.2 GPa. Each 1% of volume changes a by 0.33% and c by 0.34%.", "The r²SCAN gap changes by −45 meV when squeezed and by +44 meV when stretched, so dE/d ln V is 4.46 eV and dE/dP is −78.0 meV per GPa.", "The least direct gap changes by −45 meV when squeezed and by +43 meV when stretched, so its dE/d ln V is 4.37 eV and its dE/dP is −76.3 meV per GPa.", "Spin–orbit coupling may invert the bands, and these values, which leave it out, could then be far off.", "The remaining notes are on the crystal's structure and ground state.", "In r²SCAN, a gap as narrow as this crystal's is often half the real one, or less."]}, "run_times": {"this_property": ["r²SCAN relaxation in a fixed cell, 4 runs (4 atoms, 500 k-points): from 5 s (2 steps) to 8 s (1 step) on 4 vCPUs, summing to 29 s.", "r²SCAN relaxation in a fixed cell (4 atoms, 500 k-points, 3 steps): 7 s on 16 vCPUs (Intel Xeon).", "r²SCAN single point with band energies, 3 runs (4 atoms, 256 k-points, bands at 150 k-points): 9 to 10 s each on 4 vCPUs (AMD EPYC), summing to 28 s.", "Together these used 5.7 vCPU-minutes."]}}